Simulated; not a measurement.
{"formula": "PbBr2", "space_group": "Pnma", "property": "lattice thermal conductivity", "of": {"temperature_K": 300}, "method": {"name": "the phonons' Boltzmann equation with three-phonon, four-phonon and isotope scattering, and wave-like tunnelling between branches, on forces from r²SCAN+rVV10", "program": "The DFT code, phono3py 4.13 and FourPhonon 1.3, with our own scripts for the force constants", "known_error": "In our tests near 300 K, some in PBEsol, crystals that were too anharmonic for this method or had imaginary modes came out at 0.3 to 4 times the measured value."}, "notes": ["An element's sites are numbered in the order in which the structure lists them.", "Wavevectors q are in the reciprocal axes of the conventional cell.", "The vibrations are calculated without spin–orbit coupling, which can shift them with such heavy atoms.", "The remaining notes are on the crystal's structure and ground state.", "Without spin–orbit coupling, the gap in r²SCAN+rVV10 of a halide of Tl or Pb is typically about 10% too narrow.", "With spin–orbit coupling a gap in r²SCAN+rVV10 is usually too narrow, so it needn't be nearer the real one than the gap without."], "caution": "Some of these results are doubtful; see the notes after them.", "structure": {"cell": {"a": 8.005, "b": 4.725, "c": 9.581}, "sites": [["Pb", "4c", 0.2344, 0.25, 0.0896], ["Br", "4c", 0.0172, 0.25, 0.8384], ["Br", "4c", 0.1419, 0.25, 0.4206]], "relaxed_in": "r²SCAN+rVV10", "starting_structure": "a calculated one from the Materials Project"}, "values": {"conductivity_W_per_m_K": null}, "ground_state": {"method": "r²SCAN+rVV10", "program": "dft", "energy_above_hull_meV_per_atom": 0, "magnetic_order": "none"}, "notes_on_the_results": {"notes": ["The conductivity isn't settled, since at 300 K the calculated widths of its phonons are on average 12.1% of their frequencies, and we trust this perturbation theory only up to 8%. The fitted force constants give no imaginary phonon.", "The solution itself came to 0.44 W/(m K), as a mean over directions. That and the figures below may be far off, and count as no values. In our tests, crystals that were too anharmonic mostly came out at 0.4 to 0.9 times their measured conductivities, but CuI at 4 times. The force constants were fitted to the forces in 118 randomly displaced supercells, with Born charges found by perturbation theory with r²SCAN.", "By direction, the solution came to 0.43 W/(m K) along a, 0.56 along b and 0.32 along c.", "The heat capacity is 1.35 MJ/(m³ K). In displacements as large as classical thermal motion's, the cubic forces are 24% of the harmonic ones. The strongest bonds set that figure, which says little of a loosely held atom. Over all the modes, most of which carry little heat, the phonons' widths are on average 12.1% of their frequencies. Four-phonon collisions make 16% of the scattering of those that carry the heat.", "Half of the heat is carried by phonons below 20 cm⁻¹, and nine tenths below 86, in a spectrum that reaches 151. Half is carried by free paths of over 5.5 nm, in modes that hold 1.1% of the heat capacity. Half is carried by phonons that are faster than 1.1 km/s, and half by those that live longer than 4.3 ps. These medians follow whichever modes still carry the heat, so more scattering can raise them.", "By frequency, in steps of 20 cm⁻¹ from zero, the shares of the heat are 49, 24, 10, 6, 4 and 4%, with 3% above 120. By branch, counted from the lowest at each wavevector, the first 6 carry 26, 21, 12, 5, 4 and 3%, and the other 30 together 29%.", "These are the 8 modes with the largest shares of the heat on this mesh of 637 wavevectors, each with its number of equivalent wavevectors, its frequency, speed and lifetime, and their joint share: branch 1 at q = (0, 1/13, 0), ×2, 8 cm⁻¹, 1.4 km/s, 63 ps, 3.3%; branch 2 at q = (0, 0, 1/7), ×2, 7 cm⁻¹, 1.3 km/s, 67 ps, 2.8%; branch 3 at q = (0, 1/13, 0), ×2, 13 cm⁻¹, 2.4 km/s, 17 ps, 2.6%; branch 2 at q = (1/7, 1/13, 1/7), ×8, 13 cm⁻¹, 1.5 km/s, 12 ps, 2.1%; branch 3 at q = (0, 0, 1/7), ×2, 11 cm⁻¹, 2.2 km/s, 18 ps, 2.1%; branch 1 at q = (1/7, 1/13, 1/7), ×8, 9 cm⁻¹, 1.1 km/s, 17 ps, 1.8%; branch 3 at q = (1/7, 0, 0), ×2, 14 cm⁻¹, 2.3 km/s, 12 ps, 1.8%; branch 2 at q = (1/7, 1/13, 0), ×4, 9 cm⁻¹, 1.3 km/s, 23 ps, 1.8%. The modes nearest Γ also stand for the longer waves that the mesh misses, so their shares, and those of the lowest frequencies, depend on the mesh. The four-phonon rates are sampled at random, so the lifetime and share of a mode that is scattered mostly that way can be far off.", "It would be 11% higher without four-phonon scattering, the same with one isotope of each element, and the same by relaxation times, which treat every collision as resisting the flow. Tunnelling between modes gives 43% of it, or 0.19 W/(m K), which is left out of the shares of the heat above. Our own correction for the longest sound waves, which phono3py's mesh samples poorly, gives 7% of the conductivity. In grains of 100 nm, whose walls scatter every phonon, it is 0.40 W/(m K), or 91% as much. That includes 0.19 W/(m K) of tunnelling, which was calculated again with the walls' scattering added to the modes' widths. Of the heat in those grains, tunnelling aside, half is carried below 23 cm⁻¹ and nine tenths below 93, and the lowest three branches carry 54%. With tunnelling, the conductivity within such a grain is 0.41 W/(m K) along a, 0.52 along b and 0.29 along c. Tunnelling isn't calculated again for the mean values without four-phonon scattering and with one isotope of each element, but is held at 0.19 W/(m K).", "By the fitted force constants, the lowest optical mode at Γ is 20 cm⁻¹, moving the atoms mostly along a, with 57% of its kinetic energy on Pb and 43% on Br (24% on Br1 and 19% on Br2); and the lowest mode of the waves that double the cell, at q = (0, 0, 1/2), is 13 cm⁻¹, moving the atoms mostly along a, with 56% of its kinetic energy on Pb and 44% on Br (22% on Br1 and 21% on Br2). Under 40 cm⁻¹ the fit can be off by tens of cm⁻¹, and can hide a weak instability. A mode can be low because its atoms are heavy, so these shares needn't show which atom is held most loosely.", "At 300 K its phonons are strongly damped. Heat then also shifts their frequencies, which is left out, and can change the value by a third or more.", "A separate calculation of its harmonic spectrum, by frozen waves, found no imaginary mode at its own wavevectors."]}, "run_times": {"this_property": ["Drawing of randomly displaced supercells: 1 s on 4 vCPUs (Intel Xeon).", "r²SCAN+rVV10 single point, 84 runs: from 5 s (48 atoms, 3 k-points) to 23 s (60 atoms, 4 k-points) on 16 vCPUs, summing to 15 min.", "r²SCAN+rVV10 single point, 38 runs: from 10 s (36 atoms, 3 k-points) to 27 s (48 atoms, 2 k-points) on 4 vCPUs, summing to 12 min.", "r²SCAN DFPT permittivity and Born charges with their ground state (12 atoms, 45 k-points, further k-points of its own for the field's response): 20 s on 16 vCPUs (Intel Xeon).", "phono3py and FourPhonon, phonon Boltzmann transport with three-phonon scattering and randomly sampled four-phonon processes, after a fit of force constants to given forces (12 atoms, 637 three-phonon q-points): 2.5 min on 16 vCPUs (AMD EPYC).", "Together these used 5.5 vCPU-hours."]}}